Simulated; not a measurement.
{"formula": "VSi2O6", "space_group": "C2/c", "property": "band gap", "method": {"name": "HSE06, without phonons or spin–orbit coupling", "program": "dft", "known_error": "In our tests on seven magnetic oxides of Ti or V, HSE06's gap was 0.9 to 2.2 eV wider than the measured one."}, "notes": ["The least direct gap is taken within one spin.", "HSE06's band edges were sought on its k-mesh, at points where the ground state's bands lie at or near their edges, and where its own levels pointed to a narrower gap. So a place that symmetry doesn't fix is usually taken from those bands, and is only rough.", "Excitations within a partly filled d shell can absorb light far below this gap.", "Coordinates of k are in the reciprocal axes of the conventional cell.", "The remaining notes are on the crystal's structure and ground state.", "r²SCAN+U can choose the wrong magnetic order, or give one to a crystal that really has none.", "A U can give moments to a compound with one d electron that really has none, as it does the metal SrVO₃, and VO₂, whose ions really pair."], "caution": "The crystal's structure or ground state is in some doubt; see the notes after the results.", "structure": {"cell": {"a": 9.466, "b": 8.678, "c": 5.3, "beta": 110}, "sites": [["V", "4e", 0, 0.1018, 0.25], ["Si", "8f", 0.1999, 0.415, 0.2479], ["O", "8f", 0.1149, 0.0703, 0.6359], ["O", "8f", 0.1366, 0.2407, 0.2214], ["O", "8f", 0.1406, 0.4929, 0.9556]], "relaxed_in": "r²SCAN+U (U = 1 eV on V)", "starting_structure": "a calculated one from the Alexandria database"}, "values": {"band_gap_eV": 2.63, "gap_type": "indirect, but nearly direct", "valence_top_at": "zone-boundary point k = (0.5, 0.5, −0.5)", "conduction_bottom_at": "near k = (0.03, 0.36, 0.42)", "least_direct_gap_eV": 2.65, "least_direct_gap_at": "near k = (0.29, 0.46, −0.44)", "sizes_of_the_largest_moments_within_atomic_spheres_μB": {"V": 0.77}}, "ground_state": {"method": "r²SCAN+U", "program": "dft", "energy_above_hull_meV_per_atom": 62, "band_gap_eV": 1.03, "magnetic_order": "ferromagnetic", "kind_of_order_is_decided_in_this_method": false}, "notes_on_the_results": {"notes": ["Both edges belong to the majority spin.", "The remaining notes are on the crystal's structure and ground state.", "The magnetic order is undecided, since the lowest states are too close to rank with confidence.", "The gap depends on the order: in r²SCAN+U and on the same k-points, another state, with opposed spins and no net moment, has a gap that is 0.06 eV wider."]}, "run_times": {"this_property": ["HSE06 single point with band energies (18 atoms, 36 k-points, bands at 3 k-points, spin-polarised): 38 s on 16 vCPUs (AMD EPYC)."]}}